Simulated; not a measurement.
{"formula": "BaZn2(PO4)2", "space_group": "R-3", "property": "Bader charges", "method": {"name": "r²SCAN, with Bader's analysis of the density", "program": "our DFT code", "known_error": "In our tests on over 100 crystals, our DFT code's and VASP's mean charges of an element differed by 0.01 e in the median, and by about 0.3 e at most, in perchlorates, where our DFT code's match a calculation with all the electrons."}, "notes": ["A Bader charge is not an oxidation state: in a salt it's usually smaller, and in an alloy it also counts how the atoms share the space.", "Our own script averages the atoms' charges, and gives any maximum of the density on a bond between two like atoms of a non-metal or metalloid to those atoms.", "The remaining notes are on the crystal's structure and ground state.", "The gap in r²SCAN is typically 20 to 30% too narrow, by our tests."], "values": {"mean_charges_e": {"Ba": 1.71, "Zn": 1.43, "P": 3.85, "O": -1.53}, "mean_basin_volumes_Å3": {"Ba": 24.2, "Zn": 8.3, "P": 2.8, "O": 14.0}}, "structure": {"cell": {"a": 4.861, "c": 23.201}, "sites": [["Ba", "3a", 0, 0, 0], ["Zn", "6c", 0, 0, 0.172], ["P", "6c", 0, 0, 0.4255], ["O", "6c", 0, 0, 0.3603], ["O", "18f", 0.013, 0.3093, 0.5525]], "relaxed_in": "r²SCAN", "starting_structure": "a calculated one from the Open Quantum Materials Database"}, "ground_state": {"method": "r²SCAN", "program": "our DFT code", "energy_above_hull_meV_per_atom": 25, "magnetic_order": "none"}, "notes_on_the_results": {"notes": ["The remaining notes are on the crystal's structure and ground state.", "The crystal lies 25 meV per atom above another structure of this formula, a measured one (COD 8104456) in space group P2_1/c."]}, "run_times": {"this_property": ["Our DFT code, r²SCAN single point with Bader charges (13 atoms, 256 k-points): 29 s on 4 vCPUs (AMD EPYC)."]}}